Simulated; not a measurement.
{"formula": "Sr4Zr3TiO12", "space_group": "P-1", "property": "point defect", "of": {"defect": "Ti on Zr's site", "site": ["Zr", "1a", 0, 0, 0]}, "method": {"name": "DD-RSH-CAM supercell at one k-point, with the atoms held where r²SCAN left them after a search in PBEsol, and corrected for its size", "program": "VASP 6.6.1, with our DFT code for the band gap and the permittivities, and pydefect 0.10.1 for the correction"}, "notes": ["Where Ti has a partly filled d or f shell, its levels are less sure, since its structures and spins come from semilocal functionals, and a hybrid too can misplace such a shell.", "An electron that might trap itself beside it wasn't sought. This Ti has no valence electron left to give once the defect's charge is 0, so at +2 the further holes are on the host's atoms. Only the nearest neighbours are listed, so longer bonds may be left out.", "The remaining notes are on the crystal's structure and ground state.", "In a wide-gap oxide of Ti, V, Nb, Ta, Mo or W, the gap in r²SCAN is typically 0 to 15% below the measured edge of absorption, by our tests."], "caution": "Some of these results are doubtful; see the notes after them.", "values": {"host_band_gap_eV": 5.54, "stable_charges": null, "transition_levels": [{"charges": "+2/+1", "above_valence_band_eV": null, "below_conduction_band_eV": null}, {"charges": "+1/0", "above_valence_band_eV": null, "below_conduction_band_eV": null}]}, "structure": {"cell": {"a": 5.736, "b": 5.742, "c": 8.138, "alpha": 89.94, "beta": 89.97, "gamma": 89.94}, "sites": [["Sr", "2i", 0.0022, 0.4805, 0.7416], ["Sr", "2i", 0.4975, 0.9778, 0.7421], ["Zr", "1a", 0, 0, 0], ["Zr", "1b", 0, 0, 0.5], ["Zr", "1e", 0.5, 0.5, 0], ["Ti", "1h", 0.5, 0.5, 0.5], ["O", "2i", 0.0636, 0.9849, 0.2511], ["O", "2i", 0.2023, 0.7017, 0.9663], ["O", "2i", 0.2417, 0.7264, 0.5309], ["O", "2i", 0.2735, 0.241, 0.5287], ["O", "2i", 0.2985, 0.2022, 0.9694], ["O", "2i", 0.4424, 0.4916, 0.2592]], "relaxed_in": "r²SCAN", "starting_structure": "a calculated one from the Materials Project"}, "ground_state": {"method": "r²SCAN", "program": "our DFT code", "energy_above_hull_meV_per_atom": 14, "magnetic_order": "none"}, "notes_on_the_results": {"notes": ["Charges from +2 to −2 were calculated, in a supercell of 80 atoms whose images lie 11.5 Å apart. There, at one mean-value k-point, away from Γ, VASP relaxed 18 defect structures with PBEsol, and then, with r²SCAN, the best at each charge that the defect held. A relaxation stops, often at its first step in the second functional, once it is predicted to gain under 4 meV more in the first or 8 meV in the second, and that gain is counted. One that runs out of steps may have up to 50 meV left. The size correction (after Kumagai and Oba) uses a static permittivity of 65 to over 200 by axis. Of three sites it is on the one that is lowest at a charge of 0, by 0.08 and 0.14 eV in PBEsol. Its other charges were started only there, and on another site its levels may differ.", "VASP then ran DD-RSH-CAM on three of the defect's structures and on the perfect cell, with the atoms held. Those are the states that were stable in r²SCAN or might become so, with any other spin that lay lowest in PBEsol but that neither of the two could hold, and the hybrid hasn't tested any other charge. The valence-band top is the perfect cell's highest level, moved by r²SCAN's step from its k-point to the true top, and the gap of 5.5 eV is DD-RSH-CAM's by our DFT code. DD-RSH-CAM's share of exact exchange falls from 100% at short range to 22% at long range, which is the inverse of the crystal's electronic permittivity, and is half way between at 0.3 Å. Where a band edge is made of d levels whose shell isn't full, DD-RSH-CAM's gap can be far too wide: by 1 to 3 eV in the monoxides from MnO to NiO (Liu et al., 2020, J. Phys.: Condens. Matter 32, 015502). In our tests it is 0.7 eV too wide in TiO₂, whose shell is empty, and in LiCoO₂, whose cobalt has no moment, it is 6.5 eV where HSE06 gives 4.2.", "The study in r²SCAN has these doubts. A hole traps itself beside it by 0.69 eV, and in the perfect crystal by 0.68 eV, so the defect hardly binds it, and the energy and levels at a charge of +1 aren't counted. Whether a charge more positive than 0 is stable isn't known, since that turns on an energy that this method can't give. The hybrid ran only on its structures, so a level beside a charge of +1 isn't settled here either.", "As the Fermi level rises through the gap, the defect's charge seems to go from +2 to +1, then 0. (+2/+1) isn't settled, and came out 1.45 eV above the valence-band top and 4.09 eV below the conduction-band bottom. (+1/0) isn't settled, and came out 1.46 eV above the valence-band top and 4.08 eV below the conduction-band bottom. No negative state was found to be stable in the gap.", "Counting from the valence-band top, the study from r²SCAN's energies, in HSE06's gap of 4.2 eV, has (+2/+1) unsettled at 0.47 eV; (+1/0) at 0.69 eV. That puts (+1/0) 3.54 eV below HSE06's conduction-band bottom. That study's energy at a charge of +1 isn't plain r²SCAN's, whose self-interaction tends to spread a carrier. The trapped hole's energy is taken from its orbital, as calculated in the same structure without that carrier. Not all of that study's levels are settled.", "At a charge of 0, it has 6 O at 1.99 Å, where Zr had 6 O at 2.08 Å. At a charge of +1, with one unpaired electron and 72% of the atoms' spin on one O, it has 6 O at 1.87 to 2.11 Å, where Zr had 6 O at 2.08 Å. At a charge of +2, it has 6 O at 1.84 to 2.07 Å, where Zr had 6 O at 2.08 Å, and 2 O atoms have moved 0.7 to 0.9 Å off their sites, and two O have formed a bond of 1.53 Å.", "At a charge of +2, DD-RSH-CAM leaves a force of 1.4 eV/Å, net of any in the perfect cell, on an atom, so that state might gain up to some tenths of an eV by relaxing. With self-interaction taken out, the study in r²SCAN traps a hole 0.69 eV from the valence-band top, at a charge of +1. Methods can differ by half an eV or more on such a carrier, even on one structure."], "on_the_method": {"known_error": "This sort of defect wasn't checked systematically, but donors' levels deeper than 0.1 eV were 0.4 eV from measured ones on average, and anion vacancies' 0.2 eV."}}, "run_times": {"this_property": ["Our DFT code, r²SCAN DFPT permittivity and Born charges with their ground state (20 atoms, 36 k-points, further k-points of its own for the field's response): 29 s on 16 vCPUs (AMD EPYC).", "Our DFT code, RPA@r²SCAN dielectric matrix at one q-point with its ground state (20 atoms, 2 k-points, 1,118 empty bands, 150 eV screening cutoff): 31 s on 16 vCPUs (Intel Xeon).", "Our DFT code, DD-RSH-CAM single point (20 atoms, 24 k-points): 49 s on 16 vCPUs (Intel Xeon).", "Our DFT code, r²SCAN single point (20 atoms, 36 k-points): 22 s on 4 vCPUs (Intel Xeon Platinum 8488C).", "Our DFT code, HSE06 single point (20 atoms, 24 k-points): 62 s on 16 vCPUs (AMD EPYC).", "Our DFT code, r²SCAN single point with band energies (20 atoms, 64 k-points, bands at 4 k-points): 23 s on 4 vCPUs (Intel Xeon Platinum 8488C).", "Our DFT code, r²SCAN DFPT Γ-point phonons, permittivity and Born charges with their ground state (20 atoms, 36 k-points, further k-points of its own for the field's response): 3.0 min on 4 vCPUs (Intel Xeon 6975P-C).", "Our DFT code, r²SCAN DFPT Γ-point phonons with their ground state (20 atoms, 150 k-points): 2.1 min on 16 vCPUs (AMD EPYC).", "pydefect, finite-size charge corrections, 20 runs: 2 to 5 s each on 4 vCPUs (AMD EPYC), summing to 55 s.", "Its runs, timed or not, include those on the perfect crystal, and the semilocal search for the defect's structures."]}}